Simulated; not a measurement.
{"formula": "LiHgI", "space_group": "Cmcm", "property": "effective masses", "method": {"name": "r²SCAN+rVV10 without spin–orbit coupling or phonons, as the bare bands' conductivity masses, averaged over each edge's carriers at 300 K", "program": "The DFT code and BoltzTraP2 26.3.1", "known_error": "In our tests against HSE06 with spin–orbit coupling, r²SCAN's mean masses were 8% off for the electrons of 12 semiconductors and 13% off for the holes of nine, which were mostly too light."}, "notes": ["A carrier's mass is the harmonic mean over directions.", "The distance to the next band is the least at one k-point, among the states within 0.1 eV of the edge.", "Spin–orbit coupling on its heavy atoms can change the masses markedly.", "Values are capped at 50 mₑ. A heavier mass is only rough, and the interpolation's noise can make it far too light.", "Coordinates of k are in the reciprocal axes of the conventional cell.", "The remaining notes are on the crystal's structure and ground state.", "The gap in r²SCAN+rVV10 is typically 20 to 30% too narrow, by our tests."], "caution": "The crystal's structure or ground state is in some doubt; see the notes after the results.", "values": {"electron_mass_mₑ": 0.64, "electron_masses_by_direction_mₑ": {"along a": 0.27, "along c": 1.0, "along b": "over 50"}, "electron_density_of_states_mass_mₑ": 1.9, "effective_density_of_conduction_states_at_300_K_per_cm3": 6.3e+19, "conduction_bottom_at": "near k = (0.5, 0, 0)", "distance_to_the_next_conduction_band_eV": 1.85, "hole_mass_mₑ": 0.79, "hole_masses_by_direction_mₑ": {"along c": 0.38, "along a": 0.89, "along b": 18}, "hole_density_of_states_mass_mₑ": 1.8, "effective_density_of_valence_states_at_300_K_per_cm3": 6.3e+19, "valence_top_at": "near k = (0.5, 0, 0)", "distance_to_the_next_valence_band_eV": 1.19}, "structure": {"cell": {"a": 4.238, "b": 17.231, "c": 5.69}, "sites": [["Li", "4c", 0, 0.2155, 0.25], ["Hg", "4c", 0, 0.0363, 0.25], ["I", "4c", 0, 0.8174, 0.25]], "relaxed_in": "r²SCAN+rVV10", "starting_structure": "a calculated one from the Alexandria database"}, "ground_state": {"method": "r²SCAN+rVV10", "program": "dft", "energy_above_hull_meV_per_atom": 178, "magnetic_order": "none"}, "notes_on_the_results": {"notes": ["Electrons, whose edge lies at a point near k = (0.5, 0, 0): 0.27 mₑ along a, 1.04 along c and 1400 along b, with a harmonic mean of 0.64. Their density-of-states mass, with all bands and valleys, is 1.85 mₑ. At the edge's own wavevector, the next band lies 2.03 eV higher. Among the states within 0.1 eV of the edge, that vertical distance falls to about 1.85 eV.", "The remaining notes are on the crystal's structure and ground state.", "The crystal's relaxation moved far from the starting structure.", "The crystal's strongest bonds, judged by their lengths, formed layers before its relaxation, and now form a three-dimensional network."]}, "run_times": {"this_property": ["r²SCAN+rVV10 single point with band energies, 2 runs (6 atoms, 48 k-points): 10 s (bands at 1 k-point) and 16 s (bands at 51 k-points) on 4 vCPUs (Intel Xeon).", "r²SCAN+rVV10 single point with band energies, 5 runs (6 atoms, 48 k-points): from 5 s (bands at 143 k-points) to 11 s (bands at 248 k-points) on 16 vCPUs, summing to 37 s.", "BoltzTraP2, band interpolation and Boltzmann transport (6 atoms, 2 bands, 665 irreducible k-points): 17 s on 4 vCPUs (AMD EPYC).", "Together these used 13 vCPU-minutes."]}}